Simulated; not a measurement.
{"formula": "AgAlSiSe4", "space_group": "I-4", "property": "point defect", "of": {"defect": "Se vacancy"}, "method": {"name": "r²SCAN+rVV10 supercell at one k-point, searched from several starting structures in PBEsol, corrected for its size, and set against HSE06's band edges", "program": "VASP 6.6.1, with our DFT code for the band edges and the permittivity, and pydefect 0.10.1 for the correction", "known_error": "Seven anion vacancies' levels were 0.6 eV from measured ones on average; formation energies were 0.5 eV off for Schottky and Frenkel pairs, nearly all in halides, and a like calculation of neutral oxygen vacancies was 0.8 eV off."}, "notes": ["Charges from +2 to −2 were calculated, in a supercell of 56 atoms whose images lie 11.5 Å apart. There, at one mean-value k-point, away from Γ, VASP relaxed 13 defect structures with PBEsol, and then, with r²SCAN+rVV10, the best at each charge that the defect held. A relaxation stops, often at its first step in the second functional, once it is predicted to gain under 4 meV more in the first or 8 meV in the second, and that gain is counted. One that runs out of steps may have up to 50 meV left. The size correction (after Kumagai and Oba) uses a static permittivity of 8.5 to 8.7 by axis.", "The remaining notes are on the crystal's structure and ground state.", "r²SCAN+rVV10 puts Cu's and Ag's filled d levels too high, so such a compound's gap is typically 0.6 to 1.1 eV too narrow, and can close."], "caution": "Some of these results are doubtful; see the notes after them.", "values": {"host_band_gap_eV": 2.94, "stable_charges": [2, 0, -1, -2], "transition_levels": [{"charges": "+2/0", "above_valence_band_eV": 0.44, "below_conduction_band_eV": 2.5}, {"charges": "0/-1", "above_valence_band_eV": 1.82, "below_conduction_band_eV": 1.12}, {"charges": "-1/-2", "above_valence_band_eV": 2.49, "below_conduction_band_eV": 0.44}], "formation_energy_with_fermi_level_at_valence_band_top_eV": {"+2": 0.85, "+1": 1.83, "0": 1.73, "-1": 3.55, "-2": 6.05}, "formation_energy_with_fermi_level_in_mid_gap_eV": 1.73, "growth_for_these_energies": {"favours_the_defect": "most", "chemical_potentials_from_elements_at_0_K_eV": {"Se": -0.76}, "in_equilibrium_with": ["elemental Ag", "solid AlSiSe₃ (structure by analogy)"]}, "opposite_growth": {"chemical_potentials_from_elements_at_0_K_eV": {"Se": 0.0}, "in_equilibrium_with": ["elemental Se"], "adds_to_formation_energy_eV": 0.76}, "unpaired_electrons": {"+2": 0, "0": 0, "-1": 1, "-2": 0}, "capture_of_a_carrier": {"charge_before": -1, "captures": "hole", "zero_phonon_line_eV": 1.82, "relaxation_energy_eV": 0.31, "mean_phonon_energy_meV": 27, "huang_rhys_factor": null, "classical_barrier_to_nonradiative_capture_eV": 1.81, "emission_peak_if_radiative_eV": 1.51, "emission_width_at_300_K_eV": 0.31}}, "structure": {"cell": {"a": 5.766, "c": 10.184}, "sites": [["Ag", "2a", 0, 0, 0], ["Al", "2c", 0, 0.5, 0.25], ["Si", "2b", 0, 0, 0.5], ["Se", "8g", 0.2166, 0.2304, 0.6354]], "relaxed_in": "r²SCAN+rVV10", "starting_structure": "a guess, made by putting other elements into a structure that a learned potential had relaxed, and scaling its cell"}, "ground_state": {"method": "r²SCAN+rVV10", "program": "our DFT code", "energy_above_hull_meV_per_atom": 0, "magnetic_order": "none"}, "notes_on_the_results": {"notes": ["Aligned by the mean electrostatic potential, HSE06's valence-band top lies 0.40 eV below r²SCAN+rVV10's, and its conduction-band bottom 0.19 eV above r²SCAN+rVV10's, whose gap is 2.34 eV with the supercell's settings. Unless it is said below, a deep level stays put while those edges move, so its depth changes by that edge's shift.", "The level (+2/0) takes more than one electron at once (negative U), and there the charge +1 lies 0.54 eV higher.", "At a charge of +2, one Al atom nearby moves 1.1 Å away from the site, and then has 3 Se at 2.36 Å and 1 Ag at 2.71 Å. At a charge of 0, one Ag atom nearby moves 1.6 Å towards the site, and then has 1 Si at 2.49 Å, 1 Al at 2.67 Å and 2 Se at 2.89 to 3.03 Å. At a charge of −1, with one unpaired electron and 68% of the atoms' spin on one Ag, one Si, one Al and one Se, one Ag atom nearby moves 1.8 Å towards the site, and then has 1 Si at 2.47 Å, 1 Al at 2.58 Å and 1 Se at 2.86 Å. At a charge of −2, one Ag atom nearby moves 1.8 Å towards the site, and then has 1 Si at 2.44 Å, 1 Al at 2.48 Å and 1 Se at 2.92 Å.", "At a charge of −1 the defect can capture a hole from the valence-band top, which frees 1.82 eV. The atoms then move, by 6.2 amu^½ Å in mass-weighted distance, and give 0.31 eV to phonons, so the emission peaks at 1.51 eV. Of that relaxation, 0.06 eV is the correction for the cell's size, mostly for the ions' polarisation beyond it. The motion and its forces are only those within the cell. By the forces that set off that motion, the phonons' mean energy is 27 meV, and so the Huang–Rhys factor is 12. That makes the band 0.22 eV wide at half its height in the cold, and 0.31 eV at 300 K. The two states' parabolas cross 1.8 eV up, which is the classical barrier to capture without light. Any error in HSE06's gap passes into these energies. Stiff modes rule the phonons' mean energy, and far softer ones the atoms' motion, so that Huang–Rhys factor can't be trusted. In our tests in GaN, this method's emission peaks were 0.15 to 0.9 eV too low.", "Only the nearest neighbours are listed, so longer bonds may be left out. HSE06 often makes so wide a gap too narrow, by a few tenths of an eV or, in the widest, by over 2 eV, so levels may lie further from one edge or both than is given, and one just inside the true gap may be missed. The edges' error also passes into the formation energies of charged states, and of those with a shallow or localised carrier."]}, "run_times": {"this_property": ["Our DFT code, r²SCAN single point, 2 runs (7 atoms): 13 s (245 k-points) and 14 s (4×4×4 k-mesh) on 4 vCPUs (AMD EPYC).", "Our DFT code, r²SCAN single point with band energies, 2 runs (7 atoms, 4×4×4 k-mesh): 12 s (bands at 19 k-points) and 20 s (bands at 63 k-points) on 4 vCPUs (AMD EPYC).", "Our DFT code, HSE06 single point with band energies (7 atoms, 4×4×4 k-mesh, bands at 4 k-points): 25 s on 16 vCPUs (AMD EPYC).", "Our DFT code, r²SCAN single point with band energies (7 atoms, 5×5×5 k-mesh, bands at 4 k-points): 6 s on 4 vCPUs (AMD EPYC).", "Our DFT code, r²SCAN DFPT Γ-point phonons, permittivity and Born charges with their ground state (7 atoms, 5×5×5 k-mesh, further k-points of its own for the field's response): 29 s on 16 vCPUs (Intel Xeon).", "pydefect, finite-size charge corrections, 15 runs: 1 to 3 s each on 4 vCPUs (AMD EPYC), summing to 36 s.", "Its runs, timed or not, include those on the perfect crystal, and any on an element, but not those behind its hull of competing phases."]}}